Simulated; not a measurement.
{"formula": "Hf2Ni2GaSb", "space_group": "I-42d", "property": "spin–orbit splittings at the band edges", "method": {"name": "r²SCAN with spin–orbit coupling", "program": "dft", "known_error": "In our tests on 11 semiconductors with no atom heavier than tellurium, r²SCAN's split-off energies were typically 5% under the measured ones (in Carrier and Wei, arXiv:cond-mat/0403409), while its gaps are usually too narrow, and its spin splittings have had only one test against measurement (Sakano et al., arXiv:1205.3005)."}, "notes": ["The bands, and so the gap, were made self-consistent with spin–orbit coupling, with no atom moved.", "The remaining notes are on the crystal's structure and ground state.", "In an intermetallic compound, boride, carbide or silicide of a transition metal, the gap in r²SCAN can be too wide as well as too narrow."], "values": {"r²SCAN_gap_without_the_coupling_eV": 0.58, "r²SCAN_gap_with_the_coupling_eV": 0.51, "valence_top_at": "Γ", "conduction_bottom_at": "Γ", "valence_split_off_energy_eV": 0.1, "valence_spin_splitting_meV": 0, "valence_spin_splitting_coefficient_α_eV_Å": 0.07, "conduction_spin_splitting_meV": 0, "conduction_spin_splitting_coefficient_α_eV_Å": "under 0.05"}, "structure": {"cell": {"a": 5.967, "c": 11.905}, "sites": [["Hf", "8c", 0, 0, 0.2423], ["Ni", "8d", 0.2506, 0.25, 0.125], ["Ga", "4a", 0, 0, 0], ["Sb", "4b", 0, 0, 0.5]], "relaxed_in": "r²SCAN", "starting_structure": "a calculated one from the Open Quantum Materials Database"}, "ground_state": {"method": "r²SCAN", "program": "dft", "energy_above_hull_meV_per_atom": 0, "magnetic_order": "none"}, "notes_on_the_results": {"notes": ["Without the coupling, the valence edge at Γ has three levels within 11 meV. With it, the second pair of levels there lies 97 meV lower than the first, and the third 105 meV lower. That fits one threefold level which the crystal field has split, with a split-off energy of 100 meV, though the levels' orbitals weren't examined. The coupling has the reverse of its sign in p orbitals, so papers often give this energy a minus sign.", "Without the coupling, the conduction edge isn't a threefold level that lies clear of the other bands, so it gets no split-off energy.", "Spins at the valence edge: the band's two branches lie within 1 meV of each other. Near Γ they part by 2αk, with a linear coefficient α of 0.07 eV Å across [0 0 1] and next to nothing along it. The spins turn the opposite way to k as k goes round the point, in Dresselhaus's pattern. Their component along any one axis makes up at most 50% of their squared length, with each direction of k weighted by its splitting squared. Rashba's pattern makes up 0% of the spins' squared length, with the same weights.", "Spins at the conduction edge: the band's two branches lie within 1 meV of each other. Near Γ they have no splitting that is linear in k, or one with a coefficient under 0.05 eV Å. The fit gives about 0.033, which is too small to be resolved here."]}, "run_times": {"this_property": ["r²SCAN+SOC single point with band energies (12 atoms, 75 k-points, with a search for the band edges over many further k-points): 57 s on 16 vCPUs (AMD EPYC)."]}}